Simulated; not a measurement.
{"formula": "C10H4Cl2N2S", "space_group": "P-1", "property": "relaxed structure and formation energy", "method": {"name": "r²SCAN+rVV10", "program": "dft", "known_error": "On molecular and organic crystals with hydrogen in our tests, none with a Hubbard U, it put 14 formation energies 0.1 eV per atom below their measured enthalpies, and made volumes 5% too small, on average. Its competing phases and elements may have used any of our builds. Put on one zero, their energies agreed within 0.13 meV per atom in nine of ten, but about one magnetic run in fifty ended in another state."}, "notes": ["The hull is built from a list of measured and predicted phases of these elements, in the same method. Most of those were relaxed by a learned potential and then loosely by DFT, which in a few left the potential's cell as it was.", "The formation energy leaves out zero-point energy, which matters with so much hydrogen.", "The cohesive energy is relative to free atoms, and not to free molecules.", "An organic compound can lie far above the hull and still keep, since its bonds change only over high barriers.", "The groups are judged by their atoms' distances, and leave out bonds to metals.", "A label such as C1 counts that element's sites, in the structure's order.", "The formation energy is relative to graphite, H₂ molecules, N₂ molecules, orthorhombic S₈ and Cl₂ molecules.", "Our list of phases has no other structure of this formula, so none was compared."], "caution": "Some of these results are doubtful; see the notes after them.", "values": {"formation_energy_eV_per_atom": 0.08, "energy_above_hull_meV_per_atom": 334, "cohesive_energy_eV_per_atom": 5.27, "band_gap_eV": 1.6, "gap_is_direct": true, "least_direct_gap_eV": 1.6, "density_g_per_cm3": 1.81, "volume_Å3_per_atom": 12.35, "magnetic_order": "none", "covalent_groups_of_non_metals_per_formula_unit": {"C10H4Cl2N2S": 1}, "dimensions_of_bonding": 0, "is_polar": false, "nearest_neighbours_Å": {"C–H": 1.08, "C–N": 1.29, "C–C": 1.37, "N–S": 1.63, "C–Cl": 1.71}, "neighbours": {"C1, C2, C5 and C9": "1 H at 1.08 Å and 2 C at 1.39 to 1.40 Å (C–C–C 118 to 121°)", "C3": "2 C at 1.37 and 1.44 Å (110° apart) and 1 Cl at 1.71 Å", "C4, C6 and C7": "3 C at 1.37 to 1.49 Å", "C8": "1 N at 1.29 Å, 1 C at 1.42 Å (N–C–C 125°) and 1 Cl at 1.74 Å", "C10": "1 N at 1.30 Å and 2 C at 1.44 and 1.49 Å", "H1, H2, H3 and H4": "1 C at 1.08 Å", "N1 and N2": "1 C at 1.29 to 1.30 Å and 1 S at 1.63 Å (C–N–S 119 to 122°)", "S": "2 N at 1.63 Å (110° apart)", "Cl1 and Cl2": "1 C at 1.71 to 1.74 Å"}, "lowest_mixture_of_other_formulas": [{"formula": "C", "share_of_atoms": 0.526}, {"formula": "NH4Cl", "space_group": "P-43m", "share_of_atoms": 0.316, "formation_energy_eV_per_atom": -0.706, "structure_is_from": "the Materials Project"}, {"formula": "S2Cl2", "space_group": "Fdd2", "share_of_atoms": 0.105, "formation_energy_eV_per_atom": -0.269, "structure_is_from": "the Materials Project"}, {"formula": "N2", "space_group": "P4_2/mnm", "share_of_atoms": 0.053, "formation_energy_eV_per_atom": -0.047, "structure_is_from": "the Materials Project"}], "energy_above_that_mixture_meV_per_atom": 334}, "measured": ["Measured at 299 K: a = 6.888 Å, b = 8.696 Å, c = 9.612 Å, α = 68.24°, β = 83.00° and γ = 70.33° (Chemical Communications, 2005; COD 7101135). The relaxed volume is 6.8% smaller. In the measured cell, the relaxed fractional coordinates put every atom but H within 0.11 Å of its measured place, and every H within 0.27 Å. A measured place of H is often rough, above all where it was found with X-rays, which hardly see H and put it too near the atom that it is bonded to.", "Measured: volume 13.25 Å³/atom (299 K, diffraction)."], "structure": {"cell": {"a": 6.647, "b": 8.581, "c": 9.459, "alpha": 67.71, "beta": 82.33, "gamma": 70.02}, "sites": [["C", "2i", 0.1525, 0.3066, 0.3436], ["C", "2i", 0.1799, 0.3295, 0.1897], ["C", "2i", 0.1937, 0.0682, 0.6143], ["C", "2i", 0.2032, 0.1337, 0.4499], ["C", "2i", 0.2559, 0.1836, 0.1415], ["C", "2i", 0.262, 0.8857, 0.6707], ["C", "2i", 0.2803, 0.9867, 0.401], ["C", "2i", 0.2865, 0.7505, 0.8172], ["C", "2i", 0.3066, 0.0111, 0.2465], ["C", "2i", 0.3194, 0.8286, 0.5364], ["H", "2i", 0.0949, 0.4193, 0.3808], ["H", "2i", 0.1453, 0.4623, 0.1045], ["H", "2i", 0.2753, 0.2067, 0.0203], ["H", "2i", 0.366, 0.8979, 0.2101], ["N", "2i", 0.355, 0.5821, 0.8428], ["N", "2i", 0.3929, 0.6663, 0.5403], ["S", "2i", 0.4284, 0.5037, 0.7049], ["Cl", "2i", 0.1066, 0.2107, 0.7119], ["Cl", "2i", 0.2173, 0.8094, 0.9784]], "relaxed_in": "r²SCAN+rVV10", "before_relaxation": {"source": "a measured one from the Crystallography Open Database", "space_group": "P-1", "cell": {"a": 6.888, "b": 8.696, "c": 9.612, "alpha": 68.24, "beta": 83, "gamma": 70.33}, "sites": [["C", "2i", 0.1613, 0.3003, 0.3462], ["C", "2i", 0.1901, 0.3191, 0.1971], ["C", "2i", 0.1968, 0.0649, 0.615], ["C", "2i", 0.2077, 0.1306, 0.4524], ["C", "2i", 0.2591, 0.1776, 0.1512], ["C", "2i", 0.2591, 0.8889, 0.6697], ["C", "2i", 0.2791, 0.9848, 0.4051], ["C", "2i", 0.2809, 0.7543, 0.8167], ["C", "2i", 0.3068, 0.0082, 0.253], ["C", "2i", 0.3137, 0.8312, 0.5379], ["H", "2i", 0.1126, 0.3972, 0.3755], ["H", "2i", 0.1621, 0.4308, 0.1254], ["H", "2i", 0.2741, 0.196, 0.0494], ["H", "2i", 0.3557, 0.9132, 0.2212], ["N", "2i", 0.3449, 0.5878, 0.8421], ["N", "2i", 0.3831, 0.6678, 0.5428], ["S", "2i", 0.4149, 0.5092, 0.7063], ["Cl", "2i", 0.1144, 0.2075, 0.7114], ["Cl", "2i", 0.2158, 0.814, 0.9739]]}}, "notes_on_the_results": {"notes": ["DFT reaches this structure both by itself and after a learned potential has taken the relaxation's first steps. No distortion of lower symmetry was looked for, except any that an order of spins or orbitals brings, so the crystal may be unstable against one.", "Its volume ends 7% smaller than in the measured structure from which it began. The calculation leaves out thermal and zero-point expansion.", "The strongest bonds, judged by their lengths, form separate C₁₀H₄N₂SCl₂ groups, and the shortest contact between those is H–N at 2.69 Å. Between atoms other than H it is N–N at 3.06 Å.", "No moments survive from a start with parallel spins.", "The band gap is direct, at the zone-boundary point k = (0, 0.5, 0). Here k is in the reciprocal axes of the conventional cell.", "In our tests on crystals of molecules, so narrow a gap in r²SCAN+rVV10 was typically 25 to 40% narrower than HSE06's, which may itself be too narrow."]}, "run_times": {"relaxation_and_ground_state": ["The learned potential PET-MAD, first guess at the structure, which DFT may not use (38 atoms): 33 s on 4 vCPUs (AMD EPYC).", "r²SCAN+rVV10 single point, 2 runs (38 atoms, 24 k-points, spin-polarised): 14 to 15 s each on 16 vCPUs (AMD EPYC).", "r²SCAN+rVV10 relaxation, 5 runs (38 atoms): from 9 s (24 k-points, 2 steps) to 24 s (112 k-points, 2 steps) on 16 vCPUs (AMD EPYC), summing to 93 s.", "r²SCAN+rVV10 single point with band energies, 3 runs (38 atoms, 24 k-points): from 8 s (bands at 15 k-points) to 18 s (bands at 62 k-points) on 16 vCPUs (AMD EPYC), summing to 44 s.", "Together these used 46 vCPU-minutes."]}}